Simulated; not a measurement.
{"material": "amorphous SiO₂/largely crystalline HfO₂ with an oxide layer of 75% La and 25% Sm", "family": "dipole layers between amorphous silica and largely crystalline hafnia", "design": {"dopant": "La", "codopant": "Sm", "share": 25}, "added_cations_1e14_per_cm2": {"La": 5.44, "Sm": 1.81}, "method": "Learned potentials made this structure. NEP89 quenched the two films, and PET-MAD relaxed them, and then, with every mass set to 25 u, melted the middle of the stack at 5000 K, held it at 3200 K for 4.5 ps, cooled it to 1400 K in 9 ps and then to 100 K, and relaxed it. r²SCAN in our DFT code at 500 eV (PAW, Γ point, dipole correction) then relaxed it for up to 12 steps, towards 0.12 eV/Å. Atoms tagged 0 stayed where the potentials put them, and those tagged 2 moved as one body. The undoped stacks' and crystalline oxides' values were calculated beforehand in our DFT code, with the same PAW files. A threshold shift is the vacuum step of a blank, which is the same stack with a layer of HfO₂, less this stack's. The learned potential is poor for open 4f shells, so it melted Y in place of Sm, and only the DFT relaxation tells the two apart. There Sm is trivalent, with its 4f electrons held in the core, so their levels are left out of the gap.", "check_against_measurements": "This method missed its check: for six elements, differences between mean shifts were 0.32 V off, where 0.25 was allowed and predicting no change gives 0.44. That supports a large change's direction, and not its size. The other quantities are unchecked. No measured shift was compared for Sm.", "limits": "There is no silicon channel, gate metal or fixed charge, and the layer was put at the interface by hand. The potentials have no explicit long-range electrostatics. PET-MAD's energies favour large dipoles more than r²SCAN's do, so it probably exaggerates differences between layers. The slab's free faces can set its gap. The melt's height is fixed by an assumed volume for each oxide, which the added thickness mostly repeats.", "note": "This is one small glass. Its step scatters from glass to glass by 0.6 to 1.2 V, depending on the layer, so only the mean of many is a prediction. A state's shares are as our DFT code divides it among the atoms, and another division would give other shares.", "caution": "Some of these results are doubtful; see the notes after them.", "zero_of_the_shifts": "The blank only adds HfO₂ to HfO₂, which should shift nothing, yet its vacuum step lies 0.26 ± 0.05 V from that of the stack with no layer, for an unknown cause. So the zero of these shifts is unsure by about that much, and those from the blank were mostly more negative than the measured ones.", "threshold_shift_of_all_cells_V": {"mean": -0.629, "standard_error": 0.072, "cells": 127, "mean_from_the_stack_with_no_layer": -0.373}, "r2SCAN": {"vacuum_step_hafnia_less_silica_eV": -0.837, "slab_gap_eV": 4.151, "highest_filled_state_shares": {"O": 0.94, "Si": 0.01, "Hf": 0.02, "La": 0.01, "Sm": 0.02}, "lowest_empty_state_shares": {"O": 0.42, "Si": 0.0, "Hf": 0.57, "La": 0.01, "Sm": 0.0}, "threshold_shift_V": -0.866, "largest_force_left_eV_per_angstrom": 0.117, "dopants": {"La": {"effective_coordination_number": 5.4, "oxygen_bond_angstrom": 2.418, "share_of_its_oxygens_on_Si": 0.35, "share_of_its_oxygens_on_Hf": 0.65}, "Sm": {"effective_coordination_number": 5.68, "oxygen_bond_angstrom": 2.386, "share_of_its_oxygens_on_Si": 0.3, "share_of_its_oxygens_on_Hf": 0.7}}, "Si_O_Si_bridges": 43, "oxygens_on_one_Si": 10, "O_O_bonds": 0}, "structure_from_the_learned_potentials": {"cell_angstrom": [10.5, 10.5, 29.0], "elements": "O O O O O Si Si Si Si O Si Si O O O O O O O O Si Si O O Si Si O O O O Si O O Si Si O O Si O O Si Si Si Si O Si O O O O O O Si Si O O O Si O O O O O Si O O O O O Si O O Hf O Hf Hf Hf Hf O O O O O O O O O O O Hf O O O O O O O O O O O O O O Hf Hf Hf O O O O O Hf Hf Hf O O O O O Hf Hf Hf Hf Hf Hf O Hf O Hf Hf O O O O O Hf Hf O O Hf O O O La O O O La O O O La Sm O O La O O O Sm La La O", "tags": "01101001111001001110010101100011110000111111101110000111000000000011100122111121112121122122212112121221121221212121121212212222112211112122211211111111111111111111", "positions_angstrom": [[1.5, 6.109, 8.406], [9.607, 1.872, 11.774], [9.878, 9.746, 11.713], [9.453, 1.032, 5.08], [10.311, 7.48, 12.709], [4.208, 8.184, 6.085], [9.647, 2.476, 5.874], [5.742, 10.082, 15.096], [9.782, 8.142, 11.35], [3.684, 9.133, 10.166], [8.145, 4.768, 9.236], [3.072, 6.487, 8.273], [7.533, 4.379, 7.776], [9.445, 4.458, 12.508], [8.498, 3.562, 5.461], [2.8, 2.696, 7.399], [2.351, 1.673, 9.762], [1.472, 4.833, 18.121], [5.572, 7.552, 11.253], [9.347, 2.106, 7.438], [7.524, 4.675, 6.19], [9.758, 3.417, 11.343], [7.769, 8.031, 7.518], [7.05, 5.643, 10.059], [6.704, 9.218, 7.548], [0.064, 6.742, 8.73], [7.124, 6.2, 12.722], [3.265, 4.152, 5.314], [8.193, 6.123, 5.805], [9.105, 8.671, 5.278], [2.112, 2.422, 11.224], [5.472, 0.007, 13.535], [9.056, 0.506, 9.591], [6.078, 0.8, 12.272], [9.963, 10.041, 5.591], [0.976, 9.902, 5.072], [5.645, 8.907, 6.363], [2.952, 1.328, 8.263], [5.263, 0.476, 10.941], [1.706, 1.512, 12.449], [7.034, 6.773, 11.233], [3.97, 7.679, 10.837], [9.008, 0.521, 11.198], [4.488, 3.106, 13.041], [9.507, 5.619, 9.133], [2.338, 2.895, 5.842], [7.591, 0.33, 11.959], [3.664, 6.534, 9.755], [8.229, 7.838, 10.968], [3.351, 7.867, 7.438], [0.69, 3.065, 5.71], [9.98, 10.101, 7.213], [4.397, 5.188, 5.953], [4.84, 10.15, 9.645], [5.963, 9.193, 8.988], [5.081, 4.496, 13.6], [5.934, 4.643, 5.75], [2.359, 10.478, 5.687], [3.961, 5.355, 7.521], [3.424, 9.337, 5.265], [2.252, 0.192, 7.319], [2.692, 1.472, 5.092], [4.458, 0.77, 8.527], [8.807, 7.499, 6.411], [10.143, 7.243, 7.275], [4.354, 6.725, 5.338], [0.156, 7.769, 9.999], [8.668, 3.504, 10.103], [5.913, 2.391, 12.53], [9.003, 0.622, 7.995], [7.481, 0.161, 7.565], [3.153, 7.343, 12.157], [3.932, 4.951, 23.5], [5.082, 3.2, 23.924], [5.57, 6.644, 17.412], [0.442, 6.674, 18.444], [7.899, 8.557, 19.8], [5.47, 10.061, 18.251], [10.332, 3.21, 23.928], [3.956, 10.262, 19.563], [1.553, 6.823, 20.146], [9.087, 10.429, 19.825], [2.64, 3.208, 23.875], [4.272, 6.862, 19.661], [5.402, 4.951, 22.111], [9.576, 8.118, 18.835], [7.204, 6.722, 20.321], [5.401, 8.453, 22.108], [10.328, 10.209, 23.923], [7.742, 1.498, 19.83], [7.887, 10.207, 23.874], [7.929, 8.457, 21.917], [5.403, 1.454, 22.106], [5.02, 8.636, 15.19], [2.637, 10.205, 23.871], [7.33, 10.216, 15.346], [9.563, 1.391, 14.653], [2.681, 1.46, 21.916], [3.956, 2.416, 18.679], [2.679, 8.458, 21.911], [1.038, 1.394, 18.399], [5.079, 10.204, 23.921], [5.077, 6.702, 23.923], [6.372, 5.118, 18.375], [2.099, 5.059, 16.062], [1.267, 10.21, 22.398], [2.6, 1.39, 19.753], [7.93, 4.956, 21.919], [10.328, 6.706, 23.924], [6.405, 6.155, 15.678], [7.885, 6.71, 23.874], [9.572, 10.357, 16.909], [6.521, 3.204, 22.399], [0.094, 10.044, 18.575], [1.271, 3.21, 22.4], [1.473, 10.143, 20.285], [6.82, 2.758, 15.607], [7.932, 1.459, 21.918], [6.571, 10.183, 20.204], [7.889, 3.207, 23.875], [0.153, 3.314, 18.563], [3.93, 8.453, 23.497], [9.18, 8.456, 23.502], [7.771, 4.832, 19.752], [6.517, 6.703, 22.399], [9.183, 4.956, 23.503], [2.636, 6.708, 23.867], [3.935, 1.453, 23.499], [9.511, 5.289, 18.829], [8.306, 1.494, 16.26], [6.518, 10.205, 22.398], [0.152, 8.458, 22.112], [1.586, 3.148, 20.249], [1.119, 4.28, 14.436], [4.946, 0.403, 16.332], [6.699, 8.433, 18.163], [9.184, 1.459, 23.503], [2.998, 8.377, 19.704], [0.153, 1.462, 22.112], [2.681, 4.953, 21.914], [1.266, 6.707, 22.395], [1.39, 10.2, 15.032], [2.805, 6.429, 14.672], [0.151, 4.958, 22.11], [1.328, 5.693, 12.732], [9.098, 2.981, 19.787], [6.603, 3.176, 20.308], [9.498, 2.909, 17.017], [7.542, 4.45, 14.235], [3.433, 3.315, 11.757], [4.198, 8.481, 17.729], [2.474, 3.068, 16.318], [4.983, 6.818, 13.762], [4.611, 2.678, 16.465], [0.896, 3.588, 10.981], [0.871, 6.728, 16.473], [9.776, 9.675, 14.539], [3.938, 5.45, 17.049], [3.824, 2.301, 14.26], [1.578, 8.611, 18.172], [1.464, 1.983, 14.584], [2.611, 8.524, 15.958], [3.525, 4.756, 19.587], [6.99, 1.105, 17.993]]}, "structure_after_r2SCAN": {"cell_angstrom": [10.5, 10.5, 29.0], "elements": "O O O O O Si Si Si Si O Si Si O O O O O O O O Si Si O O Si Si O O O O Si O O Si Si O O Si O O Si Si Si Si O Si O O O O O O Si Si O O O Si O O O O O Si O O O O O Si O O Hf O Hf Hf Hf Hf O O O O O O O O O O O Hf O O O O O O O O O O O O O O Hf Hf Hf O O O O O Hf Hf Hf O O O O O Hf Hf Hf Hf Hf Hf O Hf O Hf Hf O O O O O Hf Hf O O Hf O O O La O O O La O O O La Sm O O La O O O Sm La La O", "tags": "01101001111001001110010101100011110000111111101110000111000000000011100122111121112121122122212112121221121221212121121212212222112211112122211211111111111111111111", "positions_angstrom": [[1.5, 6.109, 8.406], [9.591, 1.816, 11.782], [9.908, 9.667, 11.702], [9.453, 1.032, 5.08], [10.316, 7.361, 12.661], [4.208, 8.184, 6.085], [9.647, 2.476, 5.874], [5.751, 9.836, 14.995], [9.799, 8.077, 11.324], [3.672, 9.095, 10.152], [8.167, 4.73, 9.23], [3.072, 6.487, 8.273], [7.533, 4.379, 7.776], [9.463, 4.395, 12.459], [8.498, 3.562, 5.461], [2.8, 2.696, 7.399], [2.341, 1.64, 9.737], [1.549, 4.499, 18.002], [5.587, 7.499, 11.233], [9.347, 2.106, 7.438], [7.524, 4.675, 6.19], [9.77, 3.341, 11.31], [7.769, 8.031, 7.518], [7.06, 5.593, 10.041], [6.704, 9.218, 7.548], [0.062, 6.723, 8.719], [7.142, 6.098, 12.682], [3.265, 4.152, 5.314], [8.193, 6.123, 5.805], [9.105, 8.671, 5.278], [2.127, 2.332, 11.216], [5.519, -0.144, 13.468], [9.107, 0.475, 9.585], [6.108, 0.686, 12.229], [9.963, 10.041, 5.591], [0.976, 9.902, 5.072], [5.645, 8.907, 6.363], [2.952, 1.328, 8.263], [5.239, 0.436, 10.92], [1.714, 1.329, 12.349], [7.049, 6.719, 11.212], [3.979, 7.65, 10.834], [9.042, 0.446, 11.199], [4.504, 2.92, 13.046], [9.527, 5.583, 9.124], [2.338, 2.895, 5.842], [7.598, 0.21, 11.869], [3.681, 6.51, 9.743], [8.242, 7.785, 10.95], [3.351, 7.867, 7.438], [0.69, 3.065, 5.71], [9.98, 10.101, 7.213], [4.397, 5.188, 5.953], [4.82, 10.121, 9.627], [5.951, 9.17, 8.975], [5.105, 4.27, 13.699], [5.934, 4.643, 5.75], [2.359, 10.478, 5.687], [3.961, 5.355, 7.521], [3.424, 9.337, 5.265], [2.252, 0.192, 7.319], [2.692, 1.472, 5.092], [4.458, 0.77, 8.527], [8.807, 7.499, 6.411], [10.143, 7.243, 7.275], [4.354, 6.725, 5.338], [0.173, 7.743, 9.98], [8.695, 3.445, 10.061], [5.952, 2.274, 12.505], [9.003, 0.622, 7.995], [7.481, 0.161, 7.565], [3.161, 7.276, 12.144], [4.012, 4.527, 23.359], [5.162, 2.776, 23.784], [5.615, 6.274, 17.363], [0.484, 6.283, 18.318], [7.951, 8.145, 19.66], [5.538, 9.686, 18.112], [10.412, 2.786, 23.788], [4.014, 9.879, 19.417], [1.639, 6.417, 20.015], [9.147, 10.001, 19.726], [2.72, 2.784, 23.734], [4.371, 6.479, 19.487], [5.483, 4.528, 21.97], [9.623, 7.717, 18.704], [7.276, 6.294, 20.161], [5.482, 8.029, 21.967], [10.409, 9.785, 23.783], [7.814, 1.076, 19.69], [7.967, 9.783, 23.733], [8.009, 8.033, 21.776], [5.483, 1.031, 21.965], [5.006, 8.403, 15.026], [2.717, 9.781, 23.73], [7.338, 9.88, 15.279], [9.51, 0.916, 14.472], [2.761, 1.036, 21.775], [4.011, 2.088, 18.639], [2.76, 8.035, 21.771], [1.132, 0.964, 18.257], [5.159, 9.78, 23.78], [5.157, 6.278, 23.782], [6.434, 4.67, 18.216], [2.134, 4.733, 15.938], [1.348, 9.786, 22.257], [2.662, 0.988, 19.627], [8.01, 4.532, 21.778], [10.408, 6.282, 23.784], [6.485, 5.924, 15.618], [7.966, 6.286, 23.733], [9.586, 10.019, 16.848], [6.601, 2.78, 22.258], [0.146, 9.638, 18.471], [1.351, 2.786, 22.259], [1.542, 9.722, 20.157], [6.964, 2.487, 15.512], [8.012, 1.035, 21.777], [6.621, 9.769, 20.059], [7.969, 2.783, 23.735], [0.282, 2.907, 18.342], [4.01, 8.029, 23.356], [9.26, 8.033, 23.361], [7.84, 4.404, 19.588], [6.597, 6.28, 22.259], [9.263, 4.532, 23.362], [2.716, 6.285, 23.726], [4.015, 1.029, 23.359], [9.572, 4.864, 18.651], [8.389, 1.161, 16.122], [6.598, 9.781, 22.258], [0.232, 8.035, 21.971], [1.625, 2.738, 20.106], [1.16, 4.022, 14.31], [4.977, 0.111, 16.255], [6.764, 8.054, 18.02], [9.264, 1.035, 23.362], [3.066, 7.987, 19.562], [0.233, 1.038, 21.971], [2.761, 4.53, 21.773], [1.346, 6.284, 22.255], [1.334, 9.775, 14.936], [2.821, 6.135, 14.561], [0.232, 4.534, 21.969], [1.348, 5.536, 12.688], [9.163, 2.524, 19.473], [6.701, 2.759, 20.181], [9.772, 2.513, 16.701], [7.577, 4.261, 14.198], [3.445, 3.214, 11.776], [4.257, 8.105, 17.602], [2.44, 2.752, 16.283], [4.988, 6.584, 13.662], [4.706, 2.499, 16.418], [0.911, 3.502, 10.971], [0.861, 6.367, 16.34], [9.697, 9.195, 14.518], [4.024, 5.039, 16.886], [3.843, 2.043, 14.203], [1.63, 8.207, 18.053], [1.376, 1.635, 14.55], [2.633, 8.21, 15.834], [3.538, 4.379, 19.483], [7.058, 0.739, 17.858]]}, "notes_on_the_results": {"known_limit": "Where our DFT code holds a lanthanide's 4f shell in the core, it uses pslibrary's PAW files with an added f projector. That projector was set by agreement with VASP, so a repeat in VASP isn't wholly independent. "}, "run_times": ["melt and quench of 2 cells with the learned potential PET-MAD, 64 runs (164 atoms): 2,258 to 6,462 s each on 4 vCPUs (AMD EPYC, Intel Xeon).", "r²SCAN relaxation in our DFT code, 128 runs (164 atoms): 135 to 974 s each on 16 vCPUs (AMD EPYC, Intel Xeon).", "HSE06 single point in our DFT code, 4 runs (164 atoms): 419 to 680 s each on 16 vCPUs (AMD EPYC, Intel Xeon)."]}